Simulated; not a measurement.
{"formula": "NbO2Cl", "space_group": "Pnma", "property": "spin–orbit splittings at the band edges", "method": {"name": "r²SCAN with spin–orbit coupling", "program": "dft", "known_error": "In our tests on 11 semiconductors with no atom heavier than tellurium, r²SCAN's split-off energies were typically 5% under the measured ones (in Carrier and Wei, arXiv:cond-mat/0403409), while its gaps are usually too narrow, and its spin splittings have had only one test against measurement (Sakano et al., arXiv:1205.3005)."}, "notes": ["The bands, and so the gap, were made self-consistent with spin–orbit coupling, with no atom moved.", "The crystal has an inversion, which with time reversal keeps every level twofold, so no band's spins are split.", "The remaining notes are on the crystal's structure and ground state.", "The gap in r²SCAN+rVV10 is typically 20 to 30% too narrow, by our tests."], "values": {"r²SCAN_gap_without_the_coupling_eV": 2.62, "r²SCAN_gap_with_the_coupling_eV": 2.6, "valence_top_at": "Γ", "conduction_bottom_at": "Γ", "valence_spin_splitting_meV": 0, "valence_spin_splitting_coefficient_α_eV_Å": 0, "conduction_spin_splitting_meV": 0, "conduction_spin_splitting_coefficient_α_eV_Å": 0}, "structure": {"cell": {"a": 18.184, "b": 3.625, "c": 3.858}, "sites": [["Nb", "4c", 0.0794, 0.25, 0.0224], ["O", "4c", 0.0906, 0.25, 0.4861], ["O", "4c", 0.4652, 0.25, 0.4579], ["Cl", "4c", 0.3169, 0.25, 0.4867]], "relaxed_in": "r²SCAN+rVV10", "starting_structure": "a calculated one from the Alexandria database"}, "ground_state": {"method": "r²SCAN+rVV10", "program": "dft", "energy_above_hull_meV_per_atom": 11, "magnetic_order": "none"}, "notes_on_the_results": {"notes": ["Without the coupling, neither edge is a threefold level that lies clear of the other bands, so no split-off energy is given."]}, "run_times": {"this_property": ["r²SCAN single point, 2 runs (16 atoms): 11 s (40 k-points) and 38 s (180 k-points) on 4 vCPUs (Intel Xeon).", "r²SCAN single point with band energies (16 atoms, 40 k-points, bands at 66 k-points): 12 s on 16 vCPUs (Intel Xeon).", "r²SCAN single point with band energies (16 atoms, 40 k-points, bands at 25 k-points): 22 s on 4 vCPUs (Intel Xeon).", "r²SCAN+SOC single point with band energies (16 atoms, 40 k-points, with a search for the band edges over many further k-points): 10 s on 16 vCPUs (Intel Xeon).", "Together these used 11 vCPU-minutes."]}}